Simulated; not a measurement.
{"formula": "TiNbIrPt", "space_group": "Pmmm", "property": "optical response and colour of a metal", "method": {"name": "r²SCAN", "program": "dft", "known_error": "In our tests on 21 metals, its reflectance near 633 nm missed the measured one by 4 percentage points in the median, but by 19 to 28 in copper, TiN and AuAl₂, and in an earlier test by 38 in VN."}, "notes": ["The spectrum is that of independent particles, without local fields or spin–orbit coupling. The free electrons' damping isn't calculated, but taken as 0.1 eV. The transitions between bands are smeared by 0.1 eV, and their lifetimes, which would smooth peaks and dips, are left out.", "A reflectance is a flat surface's at normal incidence, and the colour is that of its mirror reflection in daylight. They and ε are means over polarisations. The film is free-standing and has that mean ε, and the sunlight is AM1.5G. The sphere is far smaller than the wavelength, and a value for a range is a mean over photon energy.", "The lowest plasmon is taken as the first energy at which ε₁ rises through zero with an ε₂ under 2, or under 5 if that zero is sharp. The strongest peak of energy loss can lie far higher. Over 8 eV ε₁ often grazes zero, so the plasmon can be many eV wide, and another zero could have counted. Its energy hasn't been tested against measurement."], "values": {"unscreened_plasma_energy_of_free_electrons_eV": 6.59, "least_unscreened_plasma_energy_over_polarisations_eV": 6.16, "polarisation_of_plasmon_and_onset": "along a", "lowest_plasmon_eV": 8.26, "interband_onset_eV": null, "reflectance_percent": {"450 nm": 57, "550 nm": 59, "633 nm": 56, "650 nm": 56}, "permittivity_at_633_nm": {"ε1": 5.3, "ε2": 29}, "interband_ε2": {"0.5 eV": 48, "0.75 eV": 28, "1 eV": 17, "1.25 eV": 15, "1.5 eV": 20, "2 eV": 29, "3 eV": 21, "5 eV": 12}, "colour_CIELAB": {"L*": 81, "a*": -1, "b*": 2, "C*": 2}, "sunlight_absorbed_by_an_opaque_piece_percent": 37, "daylight_through_a_10_nm_film_percent": 15, "width_of_hyperbolic_range_eV": 0.0, "absorption_of_a_small_sphere_in_water_um2_per_um3": {"400 to 700 nm": 11, "700 to 1350 nm": 5.7}, "mean_interband_ε2_from_800_to_2500_nm": 23}, "structure": {"cell": {"a": 3.873, "b": 3.949, "c": 4.062}, "sites": [["Ti", "1a", 0, 0, 0], ["Nb", "1g", 0, 0.5, 0.5], ["Ir", "1d", 0.5, 0, 0.5], ["Pt", "1f", 0.5, 0.5, 0]], "relaxed_in": "r²SCAN", "starting_structure": "a calculated one from the Alexandria database"}, "ground_state": {"method": "r²SCAN", "program": "dft", "energy_above_hull_meV_per_atom": 84, "magnetic_order": "none"}, "notes_on_the_results": {"notes": ["The free electrons' plasma energy is 6.59 eV (7.1 along a, 6.5 along b and 6.2 along c). The plasmon is given for light polarised along a, where the crystal conducts best. That polarisation's ε₁ first rises through zero at 1.59 eV, but with an ε₂ of 13 that is too damped to count as a plasmon. The lowest zero that is sharp, or has little loss, is the plasmon at 8.26 eV.", "Up to 8 eV, the mean ε₂ of the transitions between bands has a local peak of 30 at 2.1 eV. For light polarised along a, the ε₂ of the transitions between bands is already over 1 at 0.3 eV, the lowest energy that is looked at, so no onset is given. A clear window, in which it stays under 1 just above the plasmon, is looked for only where the plasmon lies under 5 eV.", "At 633 nm, by axis, ε is 5.7 + 18i along a, 6.5 + 34i along b and 3.7 + 36i along c. Depending on the polarisation, it reflects 48% along a, 59% along b and 61% along c, a contrast of 13 points.", "Between 0.5 and 5 eV, a small sphere of it in water absorbs with its most prominent peak at 1.41 eV, where its cross-section for each volume is 7.9 μm² per μm³ and ε is −6.2 + 11i for the polarisation that absorbs most. By 5 eV that cross-section has risen further, to 45. The sphere's plasmon needs ε₁ near −3.5 and a small ε₂.", "From 2.08 eV to 4.64 eV, ε₁ is negative for one polarisation and positive for another, and that is the widest of several such stretches. But to count as hyperbolic it has to be larger in size than ε₂ in both, and no such range is 0.05 eV wide. Within that stretch it comes nearest at 3.72 eV, where ε is 5.2 + 14i along a, −7.2 + 16i along b and −6.0 + 15i along c."]}, "run_times": {"this_property": ["r²SCAN single point with independent-particle optics (4 atoms, 896 k-points, 448-point k-mesh for the optics, 72 bands, k·p interpolation between the k-points): 51 s on 4 vCPUs (Intel Xeon)."]}}